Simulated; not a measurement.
{"formula": "PtB", "space_group": "P-3m1", "property": "phonon-limited electrical resistivity", "method": {"name": "Harmonic phonons and their coupling to the electrons by linear response in PBEsol, with spin–orbit coupling, and then the Boltzmann equation, whose result our own script scales to the converged plasma energy", "program": "dft", "known_error": "In our tests on 16 heavy metals it gave 0.6 to 1.3 times the measured resistivities, and typically 0.85 times."}, "notes": ["The mesh of phonons stands for a supercell 12 Å wide. The electrons' smearing of 0.4 eV, with which the phonons were calculated, can hide a weak charge-density wave. For the sums over the Fermi surface, the phonons and their coupling were interpolated onto a much denser mesh.", "The resistivity that is given without an axis is the inverse of the conductivity's mean over directions, the mean free path is a mean too, and the plasma energy a root mean square.", "The wire is a square one along the best of three directions at right angles, whose walls scatter every electron diffusely. Wires in other directions may differ: in our two tests on cubic metals, they gave up to 7% more in NiAl, and about twice as much in ReO₃.", "In our tests on 19 superconductors, which were without spin–orbit coupling, λ in PBEsol missed the value inferred from experiment by a factor of 1.4 on average.", "It's in PBEsol since we don't run r²SCAN's linear response with spin–orbit coupling."], "caution": "Some of these results are doubtful; see the notes after them.", "values": {"resistivity_300K_microohm_cm": 17, "resistivity_by_axis_300K_microohm_cm": {"a": 14, "c": 32}, "resistivity_rise_300K_percent_per_K": 0.38, "resistivity_77K_microohm_cm": 3.3, "resistivity_of_8nm_wire_along_best_of_three_axes_300K_microohm_cm": 49, "current_weighted_mean_free_path_300K_nm": 30, "drude_lifetime_300K_fs": 42, "electronic_thermal_conductivity_by_wiedemann_franz_300K_W_per_m_K": 42, "plasma_energy_eV": 2.6, "plasma_energy_by_axis_eV": {"a": 2.9, "c": 1.8}, "root_mean_square_fermi_speed_1e6_m_per_s": 0.57, "states_of_both_spins_at_fermi_level_per_eV_per_atom": 0.09, "electron_phonon_coupling_lambda": 0.1, "transport_electron_phonon_coupling": 0.11, "phonon_energy_below_which_half_of_the_transport_coupling_lies_meV": 11, "phonon_energy_below_which_half_of_the_resistivity_at_77K_lies_meV": 9.6}, "structure": {"cell": {"a": 3.089, "c": 5.619}, "sites": [["Pt", "2d", "1/3", "2/3", 0.2072], ["B", "2d", "1/3", "2/3", 0.5874]], "relaxed_in": "r²SCAN", "starting_structure": "a calculated one from the Open Quantum Materials Database"}, "ground_state": {"method": "r²SCAN", "program": "dft", "energy_above_hull_meV_per_atom": 9, "magnetic_order": "none"}, "notes_on_the_results": {"notes": ["The values aren't for the structure given, but for the one to which it relaxes again in PBEsol without spin–orbit coupling, where its volume is 1.8% smaller.", "In μΩ cm, the resistivity is 1207 times the transport coupling, λ_tr, over the square of the plasma energy in eV, times 0.91 for how fully 300 K excites the phonons, and times 0.95 for the rest: the current favours the states that scatter least, and the bands change within kT of the Fermi level. The rise with temperature and the value at 77 K are by Ziman's formula, which at 77 K lay 10 to 80% above the full Boltzmann equation in our tests.", "The mean free path isn't scaled to the converged plasma energy, and its convergence with the mesh for the Fermi surface wasn't checked. With an eighth of the points on the mesh for the Fermi surface, the resistivity comes out 2% higher, and changes by up to 3% along single directions, and the wire's differs by 1%. The full mesh's density of states is within 3% of the converged one. The phonons' own mesh wasn't refined. At q = (0, 0, 0.5) and q = (0.5, 0, 0.5) in the reciprocal axes of the cell that is given, where a distortion would double the primitive cell, the phonons are merely interpolated, so an instability there could be missed."]}, "run_times": {"this_property": ["PBEsol single point (4 atoms, 243 k-points): 3 s on 4 vCPUs (Intel Xeon).", "PBEsol relaxation (4 atoms, 972 k-points, 7 steps): 7 s on 4 vCPUs (Intel Xeon).", "PBEsol relaxation (4 atoms, 5,808 k-points, 6 steps): 9 s on 16 vCPUs (Intel Xeon).", "PBEsol+SOC DFPT electron–phonon coupling with its ground state, Boltzmann resistivity and Eliashberg equations (4 atoms, 972 k-points, 36-point q-mesh, 18,432-point fine k- and q-mesh): 3.5 h on 60 vCPUs (Intel Xeon).", "Together these used 209 vCPU-hours."]}}